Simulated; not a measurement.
{"formula": "CuFeO2", "space_group": "R-3m", "property": "the electronic and static permittivities, Born charges and optical vibrations at Γ", "method": {"name": "the dielectric response, starting from the crystal as relaxed in r²SCAN", "program": "our DFT code", "run_in": "r²SCAN, with HSE06's ε∞", "as_run": ["Our DFT code calculated the vibrations at Γ and the Born charges in r²SCAN, from the forces and the Berry phases with atoms moved, for the relaxed crystal, in its magnetic order and averaged over that order's domains. Perturbation theory here doesn't take that functional with spin, so the electronic permittivity is HSE06's, on the same structure. In our tests HSE06's electronic permittivity was 5% below the measured one in MnO, and 7 to 25% below PBEsol+U's in four oxides."], "by_quantity": ["birefringence: HSE06, on the structure from r²SCAN, of the electrons alone, at long wavelengths; in size", "electronic permittivity: HSE06, on the structure from r²SCAN", "refractive index: HSE06, on the structure from r²SCAN, of the electrons alone, at long wavelengths"], "in_general": "Perturbation theory gives the electronic permittivity and, except in most magnets, the Born charges. Where it can't take the ground state's functional, another stands in. Harmonic vibrations give the ions' part. Against measurements, r²SCAN's electronic permittivity was typically 5% off (HSE06's 2%), at worst 31% high or 66% low, and the top frequency 3%. Across 120 crystals, r²SCAN's static permittivity was typically 4% off below 20, and 21% above. Our DFT code gives the electrons' response and force constants. A repeat uses VASP. Our own scripts take slopes where runs give only forces or Berry phases, impose symmetry and sum rules, find the modes, and apply Gonze and Lee's formulas."}, "notes": ["Our DFT code calculated the vibrations at Γ and the Born charges in r²SCAN, from the forces and the Berry phases with atoms moved, for the relaxed crystal, in its magnetic order and averaged over that order's domains. Perturbation theory here doesn't take that functional with spin, so the electronic permittivity is HSE06's, on the same structure. In our tests HSE06's electronic permittivity was 5% below the measured one in MnO, and 7 to 25% below PBEsol+U's in four oxides."], "structure": {"cell": {"a": 3.03, "c": 17.083}, "sites": [["Cu", "3a", 0, 0, 0], ["Fe", "3b", 0, 0, 0.5], ["O", "6c", 0, 0, 0.1067]], "relaxed_in": "r²SCAN", "starting_structure": "a measured one from the Crystallography Open Database"}, "values": {"electronic_permittivity": "6.21 (in HSE06, on the structure from r²SCAN)", "static_permittivity": 19.4, "refractive_index": "2.492 (in HSE06, on the structure from r²SCAN)", "birefringence": "0.219 (in HSE06, on the structure from r²SCAN)", "lowest_optical_vibration_at_Γ_in_cm⁻¹": "123 (in r²SCAN)", "highest_vibration_at_Γ_without_the_longitudinal_shift_in_cm⁻¹": "675 (in r²SCAN)", "highest_vibration_at_Γ_with_the_longitudinal_shift_in_cm⁻¹": 706}, "notes_on_the_results": {"notes": ["Electronic permittivity ε∞, with the ions held: 6.57 in the plane of a and b and 5.49 along c, with a mean of 6.21. Well below the gap and above the vibrations, the mean gives a refractive index of 2.492, and the birefringence is 0.219, with the lower index for a field along c.", "Born charges in e, as means over directions: Cu +0.66 (principal values +0.54, +0.54 and +0.91), Fe +4.35 (principal values +3.16, +4.95 and +4.95), O −2.51 (principal values −2.74, −2.74 and −2.04).", "Static permittivity, with the ions free and the cell held: 24.7 in the plane of a and b and 8.69 along c, with a mean of 19.4. Of the 13.2 that the ions add to the mean, 10.4 comes from the vibration at 306 cm⁻¹ (kinetic energy 75% O and 22% Fe) and 1.68 from that at 123 cm⁻¹ (55% Cu and 41% Fe). The polar vibrations' mean frequency, weighted by what each adds and taken over inverse squares, is 240 cm⁻¹.", "Optical vibrations at Γ, without the longitudinal shift, in cm⁻¹: 123* (×2), 306* (×2), 321*, 333 (×2), 616*, 675. Those marked * are infrared-active. The lowest one's kinetic energy is 55% Cu and 41% Fe, and the highest one's 100% O. With the field that a long polar wave brings, the highest frequency in any direction is 706 cm⁻¹, and that vibration's kinetic energy is 79% O and 13% Cu.", "For comparison, the crystal was relaxed again and calculated wholly in PBEsol, with a U of 3.5 eV on Fe. Its volume there is 0.3% larger. That gives a mean electronic permittivity of 10.25 and a static one of 19.8, with the lowest vibration at 126 cm⁻¹."]}, "run_times": {"this_calculation": ["Our DFT code, r²SCAN finite-difference Γ-point phonons with their ground state (16 atoms, 216 k-points, spin-polarised): 27 min on 16 vCPUs (Intel Xeon).", "Our DFT code, r²SCAN single point with Berry-phase polarisation, 13 runs (16 atoms, 252 k-points, spin-polarised): 1.7 to 4.7 min each on 16 vCPUs, summing to 42 min.", "Our DFT code, HSE06 single point (16 atoms, 48 k-points, spin-polarised): 48 s on 16 vCPUs (AMD EPYC).", "Our DFT code, HSE06 DFPT permittivity and Born charges with their ground state (16 atoms, 48 k-points, spin-polarised): 24 min on 32 vCPUs (AMD EPYC).", "Our DFT code, PBEsol+U single point (16 atoms, 60 k-points, spin-polarised): 23 s on 4 vCPUs (Intel Xeon).", "Our DFT code, PBEsol+U single point, 2 runs (16 atoms, spin-polarised): 12 s (240 k-points) and 14 s (216 k-points) on 16 vCPUs.", "Our DFT code, PBEsol+U relaxation (16 atoms, 120 k-points, spin-polarised, 5 steps): 10 s on 16 vCPUs (AMD EPYC).", "Our DFT code, PBEsol+U single point with band energies, 3 runs (16 atoms, 216 k-points, spin-polarised): from 17 s (bands at 191 k-points) to 30 s (bands at 15 k-points) on 16 vCPUs, summing to 67 s.", "Our DFT code, PBEsol+U DFPT Γ-point phonons, permittivity and Born charges with their ground state (16 atoms, 135 k-points, 800-point k-mesh for the field's response in a reduced basis, spin-polarised): 18 min on 32 vCPUs (AMD EPYC).", "Together these used 41 vCPU-hours."]}}